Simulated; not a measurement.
{"material": "amorphous SiO₂/largely crystalline HfO₂ with an oxide layer of 75% Ge and 25% Al", "family": "dipole layers between amorphous silica and largely crystalline hafnia", "design": {"dopant": "Ge", "codopant": "Al", "share": 25}, "added_cations_1e14_per_cm2": {"Al": 1.81, "Ge": 5.44}, "method": "Learned potentials made this structure. NEP89 quenched the two films, and PET-MAD relaxed them, and then, with every mass set to 25 u, melted the middle of the stack at 5000 K, held it at 3200 K for 4.5 ps, cooled it to 1400 K in 9 ps and then to 100 K, and relaxed it. r²SCAN at 500 eV (PAW, Γ point, dipole correction) then relaxed it for up to 12 steps, towards 0.12 eV/Å. Atoms tagged 0 stayed where the potentials put them, and those tagged 2 moved as one body. The undoped stacks' and crystalline oxides' values were calculated beforehand in the DFT code, with the same PAW files. A threshold shift is the vacuum step of a blank, which is the same stack with a layer of HfO₂, less this stack's.", "check_against_measurements": "This method missed its check: for six elements, differences between mean shifts were 0.32 V off, where 0.25 was allowed and predicting no change gives 0.44. That supports a large change's direction, and not its size. The other quantities are unchecked. Measured with Al alone, in other stacks: +40 mV for each 10¹⁴/cm² (Suarez-Segovia et al., IEEE Electron Device Letters), and +0.12 V for 0.56 nm of its oxide (Zheng et al., IEEE Transactions on Electron Devices, 2022). No measured shift was compared for Ge.", "limits": "There is no silicon channel, gate metal or fixed charge, and the layer was put at the interface by hand. The potentials have no explicit long-range electrostatics. PET-MAD's energies favour large dipoles more than r²SCAN's do, so it probably exaggerates differences between layers. The slab's free faces can set its gap. The melt's height is fixed by an assumed volume for each oxide, which the added thickness mostly repeats.", "note": "This is one small glass. Its step scatters from glass to glass by 0.6 to 1.2 V, depending on the layer, so only the mean of many is a prediction. A state's shares are as the DFT code divides it among the atoms, and another division would give other shares.", "zero_of_the_shifts": "The blank only adds HfO₂ to HfO₂, which should shift nothing, yet its vacuum step lies 0.26 ± 0.05 V from that of the stack with no layer, for an unknown cause. So the zero of these shifts is unsure by about that much, and those from the blank were mostly more negative than the measured ones.", "threshold_shift_of_all_cells_V": {"mean": 0.017, "standard_error": 0.077, "cells": 126, "mean_from_the_stack_with_no_layer": 0.277}, "r2SCAN": {"vacuum_step_hafnia_less_silica_eV": -1.02, "slab_gap_eV": 3.848, "highest_filled_state_shares": {"Si": 0.0, "O": 0.95, "Hf": 0.04, "Ge": 0.0, "Al": 0.0}, "lowest_empty_state_shares": {"Si": 0.04, "O": 0.57, "Hf": 0.05, "Ge": 0.33, "Al": 0.01}, "threshold_shift_V": -0.385, "largest_force_left_eV_per_angstrom": 0.055, "dopants": {"Al": {"effective_coordination_number": 4.18, "oxygen_bond_angstrom": 1.792, "share_of_its_oxygens_on_Si": 0.22, "share_of_its_oxygens_on_Hf": 0.56}, "Ge": {"effective_coordination_number": 4.11, "oxygen_bond_angstrom": 1.774, "share_of_its_oxygens_on_Si": 0.15, "share_of_its_oxygens_on_Hf": 0.55}}, "Si_O_Si_bridges": 43, "oxygens_on_one_Si": 10, "O_O_bonds": 0}, "structure_from_the_learned_potentials": {"cell_angstrom": [10.5, 10.5, 29.0], "elements": "Si O Si O O Si Si O Si O O O O Si O Si O O O O Si O Si O O Si Si Si O O O O Si O O Si O O O Si O O O Si O Si O O O O O O O Si Si O O O O O O O Si Si Si O Si O O Si O O O Hf O O O Hf Hf O Hf O O O O O O O O O O Hf O O O Hf O O O Hf O O O O O Hf O O O Hf O Hf O Hf Hf O Hf O O O O O Hf Hf O Hf Hf O O O Hf O Hf Hf O O Hf O O O Hf O Hf Hf Ge Al O Al O O O O O O O O Ge O Ge O Ge O Ge O Ge O O", "tags": "00001100011011111111101000011110101011010100110101001100111000000000110012211121221212212221111111212211222122122122121112221111221221122122211111111111111111111111111", "positions_angstrom": [[4.75, 7.036, 8.684], [2.42, 5.132, 5.938], [0.911, 1.338, 6.203], [9.968, 1.146, 5.434], [8.401, 0.748, 12.568], [7.424, 5.704, 9.443], [4.015, 5.354, 6.316], [6.361, 6.863, 8.894], [9.177, 10.267, 5.867], [10.39, 8.295, 9.977], [5.007, 10.282, 15.829], [8.077, 5.046, 8.037], [1.917, 3.743, 12.409], [4.396, 0.75, 10.5], [7.712, 6.427, 13.018], [0.367, 8.621, 11.515], [3.102, 4.336, 10.226], [9.941, 7.65, 12.416], [4.234, 0.726, 8.906], [2.216, 8.868, 9.168], [1.752, 4.697, 9.418], [4.184, 5.686, 7.925], [3.064, 8.544, 10.473], [8.884, 2.545, 8.149], [4.571, 6.675, 5.528], [6.017, 2.934, 6.291], [1.333, 4.062, 6.532], [8.083, 1.79, 13.825], [1.964, 8.217, 11.63], [7.835, 3.216, 13.072], [4.037, 9.712, 11.175], [9.097, 10.41, 7.507], [3.432, 9.665, 15.547], [2.568, 8.235, 5.547], [3.416, 1.79, 11.231], [8.727, 3.839, 7.176], [0.194, 10.162, 11.905], [6.072, 1.091, 10.307], [7.56, 3.459, 6.086], [0.386, 3.818, 11.831], [10.188, 4.301, 6.539], [6.692, 4.74, 10.509], [1.618, 2.688, 5.697], [0.97, 7.788, 8.9], [1.469, 6.28, 9.145], [9.685, 0.902, 11.59], [4.386, 8.223, 7.624], [10.322, 2.328, 11.982], [6.209, 0.022, 7.543], [9.493, 0.83, 9.963], [0.701, 8.116, 7.365], [10.209, 9.089, 5.347], [9.932, 5.018, 12.403], [3.278, 3.409, 11.558], [6.171, 10.5, 5.913], [0.667, 1.459, 7.803], [8.597, 6.355, 10.442], [4.643, 3.723, 12.277], [4.087, 7.344, 10.131], [5.818, 1.536, 5.452], [7.659, 10.104, 5.337], [1.819, 3.884, 8.053], [4.148, 8.184, 6.001], [5.887, 1.155, 8.653], [1.2, 8.951, 6.061], [4.926, 4.071, 5.899], [9.696, 1.158, 8.393], [5.078, 9.391, 5.412], [0.476, 4.145, 10.241], [9.069, 6.347, 12.005], [1.77, 10.483, 6.073], [5.759, 2.565, 7.862], [5.596, 7.334, 15.18], [4.301, 2.467, 23.238], [0.301, 9.471, 21.65], [5.777, 4.922, 14.322], [6.723, 4.227, 19.987], [5.316, 9.29, 19.572], [6.967, 7.717, 22.136], [3.234, 8.32, 16.409], [4.304, 5.966, 23.237], [3.158, 0.718, 23.66], [9.411, 7.683, 19.92], [5.6, 7.716, 23.608], [9.372, 1.654, 14.838], [0.303, 5.969, 21.65], [5.552, 9.47, 21.652], [4.014, 2.73, 15.232], [0.348, 4.217, 23.605], [8.077, 2.467, 21.847], [8.08, 5.967, 21.845], [5.531, 2.602, 19.387], [6.723, 7.694, 20.047], [6.709, 1.538, 14.629], [3.887, 5.954, 18.064], [5.362, 5.899, 19.497], [9.342, 0.597, 19.995], [1.422, 0.904, 19.9], [8.408, 4.217, 23.658], [0.073, 6.004, 19.522], [5.549, 2.468, 21.651], [3.16, 7.718, 23.659], [6.125, 8.811, 12.847], [4.208, 7.626, 19.788], [0.298, 2.466, 21.647], [9.553, 2.466, 23.235], [3.157, 4.218, 23.663], [6.735, 5.972, 18.051], [5.599, 4.216, 23.607], [9.556, 9.466, 23.238], [6.514, 0.63, 19.819], [9.552, 5.966, 23.235], [0.351, 0.718, 23.607], [8.063, 4.322, 18.085], [1.716, 4.217, 22.134], [2.83, 9.468, 21.848], [2.363, 0.778, 18.018], [5.552, 5.967, 21.65], [6.23, 8.688, 17.79], [1.441, 7.763, 20.029], [1.522, 4.255, 19.929], [8.41, 0.719, 23.662], [4.303, 9.468, 23.237], [6.966, 0.717, 22.137], [4.098, 6.882, 13.001], [10.474, 9.42, 19.567], [6.439, 4.424, 12.524], [3.381, 9.487, 13.966], [2.827, 2.468, 21.849], [2.83, 5.966, 21.848], [5.523, 1.934, 16.193], [5.6, 0.719, 23.609], [1.716, 0.717, 22.133], [2.709, 7.837, 18.299], [1.24, 9.429, 18.04], [8.078, 9.468, 21.854], [1.718, 7.717, 22.134], [9.236, 6.131, 17.938], [8.409, 7.714, 23.662], [0.35, 7.719, 23.606], [6.966, 4.217, 22.134], [9.495, 4.266, 19.63], [8.003, 7.606, 18.451], [10.263, 2.349, 19.568], [6.866, 7.778, 14.009], [4.39, 8.618, 12.91], [2.531, 0.385, 16.088], [8.021, 0.592, 18.67], [3.606, 9.799, 18.77], [1.09, 3.249, 15.1], [9.114, 3.852, 16.479], [8.391, 2.324, 18.638], [6.238, 3.265, 17.54], [3.058, 5.398, 15.276], [7.711, 8.791, 15.238], [4.329, 1.629, 18.074], [6.571, 9.603, 16.33], [0.379, 1.839, 17.568], [4.483, 6.066, 14.506], [4.168, 4.089, 19.635], [2.67, 3.722, 15.662], [8.774, 9.484, 18.224], [10.233, 2.616, 16.036], [7.074, 0.61, 17.085], [2.708, 4.7, 18.618], [1.496, 6.055, 18.098], [2.488, 3.439, 17.419]]}, "structure_after_r2SCAN": {"cell_angstrom": [10.5, 10.5, 29.0], "elements": "Si O Si O O Si Si O Si O O O O Si O Si O O O O Si O Si O O Si Si Si O O O O Si O O Si O O O Si O O O Si O Si O O O O O O O Si Si O O O O O O O Si Si Si O Si O O Si O O O Hf O O O Hf Hf O Hf O O O O O O O O O O Hf O O O Hf O O O Hf O O O O O Hf O O O Hf O Hf O Hf Hf O Hf O O O O O Hf Hf O Hf Hf O O O Hf O Hf Hf O O Hf O O O Hf O Hf Hf Ge Al O Al O O O O O O O O Ge O Ge O Ge O Ge O Ge O O", "tags": "00001100011011111111101000011110101011010100110101001100111000000000110012211121221212212221111111212211222122122122121112221111221221122122211111111111111111111111111", "positions_angstrom": [[4.75, 7.036, 8.684], [2.42, 5.132, 5.938], [0.911, 1.338, 6.203], [9.968, 1.146, 5.434], [8.42, 0.756, 12.492], [7.432, 5.707, 9.432], [4.015, 5.354, 6.316], [6.361, 6.863, 8.894], [9.177, 10.267, 5.867], [10.387, 8.303, 9.966], [5.096, 10.313, 15.695], [8.077, 5.046, 8.037], [1.978, 3.756, 12.386], [4.402, 0.74, 10.476], [7.753, 6.402, 12.966], [0.373, 8.617, 11.504], [3.138, 4.321, 10.198], [9.942, 7.649, 12.396], [4.227, 0.74, 8.885], [2.213, 8.874, 9.168], [1.78, 4.7, 9.414], [4.184, 5.686, 7.925], [3.055, 8.522, 10.467], [8.884, 2.545, 8.149], [4.571, 6.675, 5.528], [6.017, 2.934, 6.291], [1.333, 4.062, 6.532], [8.126, 1.807, 13.736], [1.958, 8.189, 11.614], [7.898, 3.242, 12.995], [4.077, 9.685, 11.115], [9.097, 10.41, 7.507], [3.534, 9.697, 15.382], [2.568, 8.235, 5.547], [3.429, 1.771, 11.221], [8.727, 3.839, 7.176], [0.23, 10.158, 11.894], [6.073, 1.071, 10.3], [7.56, 3.459, 6.086], [0.441, 3.812, 11.828], [10.188, 4.301, 6.539], [6.7, 4.742, 10.486], [1.618, 2.688, 5.697], [0.97, 7.788, 8.9], [1.484, 6.284, 9.141], [9.735, 0.904, 11.57], [4.386, 8.223, 7.624], [10.392, 2.316, 11.973], [6.209, 0.022, 7.543], [9.526, 0.83, 9.955], [0.701, 8.116, 7.365], [10.209, 9.089, 5.347], [9.992, 5.018, 12.395], [3.324, 3.395, 11.53], [6.171, 10.5, 5.913], [0.667, 1.459, 7.803], [8.636, 6.328, 10.413], [4.699, 3.699, 12.232], [4.071, 7.322, 10.119], [5.818, 1.536, 5.452], [7.659, 10.104, 5.337], [1.819, 3.884, 8.053], [4.148, 8.184, 6.001], [5.887, 1.155, 8.653], [1.2, 8.951, 6.061], [4.926, 4.071, 5.899], [9.696, 1.158, 8.393], [5.078, 9.391, 5.412], [0.513, 4.143, 10.24], [9.113, 6.324, 11.973], [1.77, 10.483, 6.073], [5.759, 2.565, 7.862], [5.673, 7.405, 15.059], [4.392, 2.498, 23.051], [0.392, 9.502, 21.463], [5.812, 4.952, 14.284], [6.816, 4.267, 19.801], [5.411, 9.326, 19.395], [7.058, 7.748, 21.948], [3.316, 8.337, 16.213], [4.394, 5.997, 23.05], [3.249, 0.749, 23.473], [9.499, 7.718, 19.734], [5.691, 7.747, 23.421], [9.416, 1.646, 14.737], [0.394, 6.0, 21.462], [5.642, 9.501, 21.464], [4.063, 2.772, 15.053], [0.439, 4.248, 23.418], [8.168, 2.498, 21.659], [8.17, 5.999, 21.658], [5.625, 2.646, 19.221], [6.814, 7.731, 19.857], [6.741, 1.558, 14.503], [3.994, 5.981, 17.868], [5.459, 5.94, 19.309], [9.431, 0.634, 19.823], [1.514, 0.935, 19.717], [8.498, 4.249, 23.47], [0.169, 6.041, 19.332], [5.639, 2.5, 21.464], [3.25, 7.749, 23.472], [6.302, 8.838, 12.725], [4.302, 7.661, 19.591], [0.389, 2.497, 21.46], [9.644, 2.497, 23.047], [3.248, 4.249, 23.475], [6.836, 6.016, 17.87], [5.69, 4.248, 23.42], [9.646, 9.498, 23.051], [6.607, 0.659, 19.647], [9.643, 5.997, 23.048], [0.442, 0.75, 23.42], [8.152, 4.366, 17.91], [1.807, 4.249, 21.947], [2.92, 9.5, 21.66], [2.448, 0.797, 17.843], [5.642, 5.998, 21.463], [6.323, 8.726, 17.621], [1.53, 7.8, 19.834], [1.618, 4.285, 19.739], [8.5, 0.75, 23.475], [4.394, 9.499, 23.049], [7.057, 0.749, 21.949], [4.253, 6.93, 12.872], [10.56, 9.459, 19.385], [6.475, 4.438, 12.498], [3.526, 9.54, 13.799], [2.917, 2.5, 21.662], [2.921, 5.998, 21.661], [5.551, 1.984, 16.058], [5.69, 0.75, 23.422], [1.806, 0.748, 21.946], [2.808, 7.869, 18.119], [1.329, 9.465, 17.86], [8.169, 9.499, 21.667], [1.809, 7.749, 21.946], [9.341, 6.174, 17.747], [8.5, 7.746, 23.474], [0.441, 7.75, 23.419], [7.056, 4.249, 21.946], [9.589, 4.31, 19.444], [8.107, 7.649, 18.261], [10.346, 2.391, 19.402], [6.984, 7.8, 13.921], [4.573, 8.663, 12.793], [2.629, 0.414, 15.916], [8.114, 0.64, 18.508], [3.71, 9.831, 18.568], [1.134, 3.283, 14.934], [9.19, 3.888, 16.299], [8.474, 2.372, 18.476], [6.314, 3.307, 17.369], [3.073, 5.453, 15.078], [7.827, 8.81, 15.14], [4.414, 1.667, 17.922], [6.673, 9.669, 16.186], [0.458, 1.875, 17.402], [4.544, 6.134, 14.413], [4.257, 4.126, 19.452], [2.722, 3.767, 15.469], [8.867, 9.535, 18.043], [10.3, 2.638, 15.888], [7.157, 0.672, 16.94], [2.806, 4.734, 18.429], [1.597, 6.088, 17.914], [2.573, 3.484, 17.224]]}, "run_times": ["melt and quench of 2 cells with the learned potential PET-MAD, 64 runs (167 atoms): 1,915 to 5,042 s each on 4 vCPUs (AMD EPYC, Intel Xeon).", "r²SCAN relaxation, 128 runs (167 atoms): 102 to 1,306 s each on 16 vCPUs (AMD EPYC, Intel Xeon).", "HSE06 single point, 4 runs (167 atoms): 376 to 426 s each on 16 vCPUs (AMD EPYC)."]}